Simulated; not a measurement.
{"formula": "Sr3(BO3)P", "space_group": "P6_3/mmc", "property": "band gap", "method": {"name": "HSE06, without phonons or spin–orbit coupling, but for the values that name the coupling", "program": "dft", "known_error": "In our tests on 150 semiconductors to which it gave 1 to 4 eV, HSE06 missed the measured gap by 0.3 eV on average, and was up to about 1 eV too narrow in ionic ones."}, "structure": {"cell": {"a": 5.262, "c": 12.742}, "sites": [["Sr", "2b", 0, 0, 0.25], ["Sr", "4f", "1/3", "2/3", 0.6009], ["B", "2c", "1/3", "2/3", 0.25], ["P", "2a", 0, 0, 0], ["O", "6h", 0.4845, 0.969, 0.25]], "relaxed_in": "r²SCAN", "starting_structure": "a measured one from the Crystallography Open Database"}, "values": {"band_gap_eV": 2.91, "gap_type": "indirect", "valence_top_at": "K", "conduction_bottom_at": "Γ", "least_direct_gap_eV": 3.16, "least_direct_gap_at": "Γ", "band_gap_with_spin_orbit_eV": 2.91}, "ground_state": {"method": "r²SCAN", "program": "dft", "energy_above_hull_meV_per_atom": 0, "band_gap_eV": 2.57, "magnetic_order": "none"}, "notes_on_the_results": {"notes": ["Spin–orbit coupling doesn't change the gap in r²SCAN on this structure, and so is taken not to change HSE06's."]}, "run_times": {"this_property": ["HSE06 single point with band energies (16 atoms, 50 k-points, bands at 2 k-points): 54 s on 16 vCPUs (AMD EPYC).", "r²SCAN+SOC single point with band energies (16 atoms, 50 k-points, with a search for the band edges): 3.8 min on 16 vCPUs (Intel Xeon).", "Together these used 75 vCPU-minutes.", "Of these, the runs added for a study of the band edges with spin–orbit coupling used 61 vCPU-minutes."]}}